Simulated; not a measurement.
{"series": "A radical breaks one of a surface atom's bonds (the etchant: X; the surface: Ge(100)-(2×1), with one X on each dimer atom; the site: 1; the bond: to *Ge (a back bond); the atom's end groups: X₃; the atom's bonds to the solid: 1; the atom that the radical attacks: the reacting one; the earlier steps: 2 × X₂)", "what_changes": "the halogen X", "about": "These values are gathered from the members' own records, and the series may have further members that aren't given here. A pair of members is compared in the methods that have both. The methods disagree on it if two put it in opposite orders, each by more than any stated margin, and it's otherwise too close to tell if one is within that margin. Signs are counted likewise. A percentage is null where the mean size is within the margin. Agreement between methods doesn't show that they're right.", "quantities": [{"quantity": "the barrier from the lowest earlier minimum on the surface to the saddle, in eV", "methods_and_checks": [{"for": ["F"], "about": "Plane-wave PAW DFT on slabs in the DFT code, with no zero-point terms. A learned potential proposed the structures, r²SCAN+rVV10 converged them, and any other method is a single point on those. For five abstractions of H from silanes and germane by H or Br atoms in the gas, whose measured activation energies are 0.03 to 0.22 eV, r²SCAN+rVV10 and HSE06-D3(BJ) gave no barrier, and CCSD(T) on r²SCAN+rVV10's paths was 67% too low, so all missed our mark. The highest step of one atom's removal didn't predict the measured activation energies of eight whole etches of Si and SiO₂, and missed our mark. Three of those, all by halogens or their atoms, had a stage for which no path to a stable product was found, and the other five were off by 0.8 eV on average (about 80%). RPBE has no dispersion term, so can put a state that dispersion binds, as it does a large adsorbed molecule, far too high. The methods' agreement is therefore also counted without it."}, {"for": ["Cl", "Br"], "about": "Plane-wave PAW DFT on slabs in the DFT code, with no zero-point terms. A learned potential proposed the structures, r²SCAN+rVV10 converged them, and any other method is a single point on those. For five abstractions of H from silanes and germane by H or Br atoms in the gas, whose measured activation energies are 0.03 to 0.22 eV, r²SCAN+rVV10 and HSE06-D3(BJ) gave no barrier, and CCSD(T) on r²SCAN+rVV10's paths was 67% too low, so all missed our mark. The highest step of one atom's removal didn't predict the measured activation energies of eight whole etches of Si and SiO₂, and missed our mark. Three of those, all by halogens or their atoms, had a stage for which no path to a stable product was found, and the other five were off by 0.8 eV on average (about 80%). RPBE has no dispersion term, so can put a state that dispersion binds, as it does a large adsorbed molecule, far too high. The methods' agreement is therefore also counted without it. A value “on a cluster” is a hybrid's on the slab, corrected to the named method on a cluster that is cut from it, and so isn't independent of that hybrid's."}], "members": [{"member": "F", "note": "No path was found. A search for the etchant's first reaction there has a record of its own. Earlier steps left its group in a pit, and the value includes the relief of any strain there."}, {"member": "Cl", "note": "Its own record lists a doubt. Earlier steps left its group in a pit, and the value includes the relief of any strain there. Its layer is crowded, and the value includes that strain or its relief.", "r²SCAN+rVV10": 0.31, "HSE06-D3(BJ)": 0.42, "rev-vdW-DF2": 0.21, "RPBE": 0.39, "ωB97M-V on a cluster": 0.51}, {"member": "Br", "note": "Its own record lists a doubt. Earlier steps left its group in a pit, and the value includes the relief of any strain there. Its layer is crowded, and the value includes that strain or its relief. Its path was found by leading the etchant in along one line, and a free one may react elsewhere first.", "r²SCAN+rVV10": 0.5, "HSE06-D3(BJ)": 0.6, "rev-vdW-DF2": 0.35, "RPBE": 0.47, "ωB97M-V on a cluster": 0.7}], "agreement": {"margin": 0.03, "all methods but RPBE and ωB97M-V on a cluster": {"on_each_member's_sign": {"agree": 2, "disagree": 0}, "on_each_pair's_order": {"agree": 1, "disagree": 0}}, "all methods": {"on_each_member's_sign": {"agree": 2, "disagree": 0}, "on_each_pair's_order": {"agree": 1, "disagree": 0}}, "HSE06-D3(BJ) against r²SCAN+rVV10": {"on_each_member's_sign": {"agree": 2, "disagree": 0}, "on_each_pair's_order": {"agree": 1, "disagree": 0}, "mean_difference": 0.105, "mean_absolute_difference_as_percent_of_the_mean_size": 25.9, "mean_absolute_difference_in_changes_between_members_as_percent_of_their_mean_size": 5.3}, "rev-vdW-DF2 against r²SCAN+rVV10": {"on_each_member's_sign": {"agree": 2, "disagree": 0}, "on_each_pair's_order": {"agree": 1, "disagree": 0}, "mean_difference": -0.125, "mean_absolute_difference_as_percent_of_the_mean_size": 30.9, "mean_absolute_difference_in_changes_between_members_as_percent_of_their_mean_size": 26.3}, "RPBE against r²SCAN+rVV10": {"on_each_member's_sign": {"agree": 2, "disagree": 0}, "on_each_pair's_order": {"agree": 1, "disagree": 0}, "mean_difference": 0.025, "mean_absolute_difference_as_percent_of_the_mean_size": 13.6, "mean_absolute_difference_in_changes_between_members_as_percent_of_their_mean_size": 57.9}, "ωB97M-V on a cluster against r²SCAN+rVV10": {"on_each_member's_sign": {"agree": 2, "disagree": 0}, "on_each_pair's_order": {"agree": 1, "disagree": 0}, "mean_difference": 0.2, "mean_absolute_difference_as_percent_of_the_mean_size": 49.4, "mean_absolute_difference_in_changes_between_members_as_percent_of_their_mean_size": 0.0}}}, {"quantity": "the largest rise on the whole way from the reactants to the products, any desorption included, in eV", "methods_and_checks": [{"for": ["F"], "about": "Plane-wave PAW DFT on slabs in the DFT code, with no zero-point terms. A learned potential proposed the structures, r²SCAN+rVV10 converged them, and any other method is a single point on those. For five abstractions of H from silanes and germane by H or Br atoms in the gas, whose measured activation energies are 0.03 to 0.22 eV, r²SCAN+rVV10 and HSE06-D3(BJ) gave no barrier, and CCSD(T) on r²SCAN+rVV10's paths was 67% too low, so all missed our mark. The highest step of one atom's removal didn't predict the measured activation energies of eight whole etches of Si and SiO₂, and missed our mark. Three of those, all by halogens or their atoms, had a stage for which no path to a stable product was found, and the other five were off by 0.8 eV on average (about 80%). RPBE has no dispersion term, so can put a state that dispersion binds, as it does a large adsorbed molecule, far too high. The methods' agreement is therefore also counted without it."}, {"for": ["Cl", "Br"], "about": "Plane-wave PAW DFT on slabs in the DFT code, with no zero-point terms. A learned potential proposed the structures, r²SCAN+rVV10 converged them, and any other method is a single point on those. For five abstractions of H from silanes and germane by H or Br atoms in the gas, whose measured activation energies are 0.03 to 0.22 eV, r²SCAN+rVV10 and HSE06-D3(BJ) gave no barrier, and CCSD(T) on r²SCAN+rVV10's paths was 67% too low, so all missed our mark. The highest step of one atom's removal didn't predict the measured activation energies of eight whole etches of Si and SiO₂, and missed our mark. Three of those, all by halogens or their atoms, had a stage for which no path to a stable product was found, and the other five were off by 0.8 eV on average (about 80%). RPBE has no dispersion term, so can put a state that dispersion binds, as it does a large adsorbed molecule, far too high. The methods' agreement is therefore also counted without it. A value “on a cluster” is a hybrid's on the slab, corrected to the named method on a cluster that is cut from it, and so isn't independent of that hybrid's."}], "members": [{"member": "F", "note": "No path was found. A search for the etchant's first reaction there has a record of its own. Earlier steps left its group in a pit, and the value includes the relief of any strain there."}, {"member": "Cl", "note": "Its own record lists a doubt. Earlier steps left its group in a pit, and the value includes the relief of any strain there. Its layer is crowded, and the value includes that strain or its relief.", "r²SCAN+rVV10": 0.34, "HSE06-D3(BJ)": 0.43, "rev-vdW-DF2": 0.32, "RPBE": 0.39}, {"member": "Br", "note": "Its own record lists a doubt. Earlier steps left its group in a pit, and the value includes the relief of any strain there. Its layer is crowded, and the value includes that strain or its relief. Its path was found by leading the etchant in along one line, and a free one may react elsewhere first.", "r²SCAN+rVV10": 0.5, "HSE06-D3(BJ)": 0.6, "rev-vdW-DF2": 0.35, "RPBE": 0.47, "ωB97M-V on a cluster": 0.7}], "agreement": {"margin": 0.03, "all methods but RPBE and ωB97M-V on a cluster": {"on_each_member's_sign": {"agree": 2, "disagree": 0}, "on_each_pair's_order": {"agree": 0, "disagree": 0, "too_close_to_tell": 1}}, "all methods": {"on_each_member's_sign": {"agree": 2, "disagree": 0}, "on_each_pair's_order": {"agree": 0, "disagree": 0, "too_close_to_tell": 1}}, "HSE06-D3(BJ) against r²SCAN+rVV10": {"on_each_member's_sign": {"agree": 2, "disagree": 0}, "on_each_pair's_order": {"agree": 1, "disagree": 0}, "mean_difference": 0.095, "mean_absolute_difference_as_percent_of_the_mean_size": 22.6, "mean_absolute_difference_in_changes_between_members_as_percent_of_their_mean_size": 6.3}, "rev-vdW-DF2 against r²SCAN+rVV10": {"on_each_member's_sign": {"agree": 2, "disagree": 0}, "on_each_pair's_order": {"agree": 0, "disagree": 0, "too_close_to_tell": 1}, "mean_difference": -0.085, "mean_absolute_difference_as_percent_of_the_mean_size": 20.2, "mean_absolute_difference_in_changes_between_members_as_percent_of_their_mean_size": 81.3}, "RPBE against r²SCAN+rVV10": {"on_each_member's_sign": {"agree": 2, "disagree": 0}, "on_each_pair's_order": {"agree": 1, "disagree": 0}, "mean_difference": 0.01, "mean_absolute_difference_as_percent_of_the_mean_size": 9.5, "mean_absolute_difference_in_changes_between_members_as_percent_of_their_mean_size": 50.0}}}, {"quantity": "the saddle's energy from the gas, in eV", "methods_and_checks": [{"for": ["F"], "about": "Plane-wave PAW DFT on slabs in the DFT code, with no zero-point terms. A learned potential proposed the structures, r²SCAN+rVV10 converged them, and any other method is a single point on those. For five abstractions of H from silanes and germane by H or Br atoms in the gas, whose measured activation energies are 0.03 to 0.22 eV, r²SCAN+rVV10 and HSE06-D3(BJ) gave no barrier, and CCSD(T) on r²SCAN+rVV10's paths was 67% too low, so all missed our mark. The highest step of one atom's removal didn't predict the measured activation energies of eight whole etches of Si and SiO₂, and missed our mark. Three of those, all by halogens or their atoms, had a stage for which no path to a stable product was found, and the other five were off by 0.8 eV on average (about 80%). RPBE has no dispersion term, so can put a state that dispersion binds, as it does a large adsorbed molecule, far too high. The methods' agreement is therefore also counted without it."}, {"for": ["Cl", "Br"], "about": "Plane-wave PAW DFT on slabs in the DFT code, with no zero-point terms. A learned potential proposed the structures, r²SCAN+rVV10 converged them, and any other method is a single point on those. For five abstractions of H from silanes and germane by H or Br atoms in the gas, whose measured activation energies are 0.03 to 0.22 eV, r²SCAN+rVV10 and HSE06-D3(BJ) gave no barrier, and CCSD(T) on r²SCAN+rVV10's paths was 67% too low, so all missed our mark. The highest step of one atom's removal didn't predict the measured activation energies of eight whole etches of Si and SiO₂, and missed our mark. Three of those, all by halogens or their atoms, had a stage for which no path to a stable product was found, and the other five were off by 0.8 eV on average (about 80%). RPBE has no dispersion term, so can put a state that dispersion binds, as it does a large adsorbed molecule, far too high. The methods' agreement is therefore also counted without it. A value “on a cluster” is a hybrid's on the slab, corrected to the named method on a cluster that is cut from it, and so isn't independent of that hybrid's."}], "members": [{"member": "F", "note": "No path was found. A search for the etchant's first reaction there has a record of its own. Earlier steps left its group in a pit, and the value includes the relief of any strain there."}, {"member": "Cl", "note": "Its own record lists a doubt. Earlier steps left its group in a pit, and the value includes the relief of any strain there. Its layer is crowded, and the value includes that strain or its relief.", "r²SCAN+rVV10": -0.02, "HSE06-D3(BJ)": 0.16, "rev-vdW-DF2": -0.23, "RPBE": 0.28, "ωB97M-V on a cluster": 0.27}, {"member": "Br", "note": "Its own record lists a doubt. Earlier steps left its group in a pit, and the value includes the relief of any strain there. Its layer is crowded, and the value includes that strain or its relief. Its path was found by leading the etchant in along one line, and a free one may react elsewhere first.", "r²SCAN+rVV10": 0.0, "HSE06-D3(BJ)": 0.16, "rev-vdW-DF2": -0.25, "RPBE": 0.21, "ωB97M-V on a cluster": 0.42}], "agreement": {"margin": 0.03, "all methods but RPBE and ωB97M-V on a cluster": {"on_each_member's_sign": {"agree": 0, "disagree": 2}, "on_each_pair's_order": {"agree": 0, "disagree": 0, "too_close_to_tell": 1}}, "all methods": {"on_each_member's_sign": {"agree": 0, "disagree": 2}, "on_each_pair's_order": {"agree": 0, "disagree": 1}}, "HSE06-D3(BJ) against r²SCAN+rVV10": {"on_each_member's_sign": {"agree": 0, "disagree": 0, "too_close_to_tell": 2}, "on_each_pair's_order": {"agree": 0, "disagree": 0, "too_close_to_tell": 1}, "mean_difference": 0.17, "mean_absolute_difference_as_percent_of_the_mean_size": null, "mean_absolute_difference_in_changes_between_members_as_percent_of_their_mean_size": null}, "rev-vdW-DF2 against r²SCAN+rVV10": {"on_each_member's_sign": {"agree": 0, "disagree": 0, "too_close_to_tell": 2}, "on_each_pair's_order": {"agree": 0, "disagree": 0, "too_close_to_tell": 1}, "mean_difference": -0.23, "mean_absolute_difference_as_percent_of_the_mean_size": null, "mean_absolute_difference_in_changes_between_members_as_percent_of_their_mean_size": null}, "RPBE against r²SCAN+rVV10": {"on_each_member's_sign": {"agree": 0, "disagree": 0, "too_close_to_tell": 2}, "on_each_pair's_order": {"agree": 0, "disagree": 0, "too_close_to_tell": 1}, "mean_difference": 0.255, "mean_absolute_difference_as_percent_of_the_mean_size": null, "mean_absolute_difference_in_changes_between_members_as_percent_of_their_mean_size": null}, "ωB97M-V on a cluster against r²SCAN+rVV10": {"on_each_member's_sign": {"agree": 0, "disagree": 0, "too_close_to_tell": 2}, "on_each_pair's_order": {"agree": 0, "disagree": 0, "too_close_to_tell": 1}, "mean_difference": 0.355, "mean_absolute_difference_as_percent_of_the_mean_size": null, "mean_absolute_difference_in_changes_between_members_as_percent_of_their_mean_size": null}}}, {"quantity": "the reaction energy, in eV", "methods_and_checks": [{"for": ["F"], "about": "Plane-wave PAW DFT on slabs in the DFT code, with no zero-point terms. A learned potential proposed the structures, r²SCAN+rVV10 converged them, and any other method is a single point on those. For five abstractions of H from silanes and germane by H or Br atoms in the gas, whose measured activation energies are 0.03 to 0.22 eV, r²SCAN+rVV10 and HSE06-D3(BJ) gave no barrier, and CCSD(T) on r²SCAN+rVV10's paths was 67% too low, so all missed our mark. The highest step of one atom's removal didn't predict the measured activation energies of eight whole etches of Si and SiO₂, and missed our mark. Three of those, all by halogens or their atoms, had a stage for which no path to a stable product was found, and the other five were off by 0.8 eV on average (about 80%). RPBE has no dispersion term, so can put a state that dispersion binds, as it does a large adsorbed molecule, far too high. The methods' agreement is therefore also counted without it."}, {"for": ["Cl", "Br"], "about": "Plane-wave PAW DFT on slabs in the DFT code, with no zero-point terms. A learned potential proposed the structures, r²SCAN+rVV10 converged them, and any other method is a single point on those. For five abstractions of H from silanes and germane by H or Br atoms in the gas, whose measured activation energies are 0.03 to 0.22 eV, r²SCAN+rVV10 and HSE06-D3(BJ) gave no barrier, and CCSD(T) on r²SCAN+rVV10's paths was 67% too low, so all missed our mark. The highest step of one atom's removal didn't predict the measured activation energies of eight whole etches of Si and SiO₂, and missed our mark. Three of those, all by halogens or their atoms, had a stage for which no path to a stable product was found, and the other five were off by 0.8 eV on average (about 80%). RPBE has no dispersion term, so can put a state that dispersion binds, as it does a large adsorbed molecule, far too high. The methods' agreement is therefore also counted without it. A value “on a cluster” is a hybrid's on the slab, corrected to the named method on a cluster that is cut from it, and so isn't independent of that hybrid's."}], "members": [{"member": "F", "note": "Its own record lists a doubt. A search for the etchant's first reaction there has a record of its own. Earlier steps left its group in a pit, and the value includes the relief of any strain there.", "r²SCAN+rVV10": -2.72, "HSE06-D3(BJ)": -2.76, "rev-vdW-DF2": -3.14, "RPBE": -3.91}, {"member": "Cl", "note": "Its own record lists a doubt. Earlier steps left its group in a pit, and the value includes the relief of any strain there. Its layer is crowded, and the value includes that strain or its relief.", "r²SCAN+rVV10": -3.18, "HSE06-D3(BJ)": -3.04, "rev-vdW-DF2": -3.14, "RPBE": -4.74}, {"member": "Br", "note": "Its own record lists a doubt. Earlier steps left its group in a pit, and the value includes the relief of any strain there. Its layer is crowded, and the value includes that strain or its relief.", "r²SCAN+rVV10": -3.45, "HSE06-D3(BJ)": -3.09, "rev-vdW-DF2": -3.37, "RPBE": -5.33, "ωB97M-V on a cluster": -3.14}], "agreement": {"margin": 0.03, "all methods but RPBE and ωB97M-V on a cluster": {"on_each_member's_sign": {"agree": 3, "disagree": 0}, "on_each_pair's_order": {"agree": 2, "disagree": 0, "too_close_to_tell": 1}}, "all methods": {"on_each_member's_sign": {"agree": 3, "disagree": 0}, "on_each_pair's_order": {"agree": 2, "disagree": 0, "too_close_to_tell": 1}}, "HSE06-D3(BJ) against r²SCAN+rVV10": {"on_each_member's_sign": {"agree": 3, "disagree": 0}, "on_each_pair's_order": {"agree": 3, "disagree": 0}, "mean_difference": 0.153, "mean_absolute_difference_as_percent_of_the_mean_size": 5.8, "mean_absolute_difference_in_changes_between_members_as_percent_of_their_mean_size": 54.8}, "rev-vdW-DF2 against r²SCAN+rVV10": {"on_each_member's_sign": {"agree": 3, "disagree": 0}, "on_each_pair's_order": {"agree": 2, "disagree": 0, "too_close_to_tell": 1}, "mean_difference": -0.1, "mean_absolute_difference_as_percent_of_the_mean_size": 5.8, "mean_absolute_difference_in_changes_between_members_as_percent_of_their_mean_size": 68.5}, "RPBE against r²SCAN+rVV10": {"on_each_member's_sign": {"agree": 3, "disagree": 0}, "on_each_pair's_order": {"agree": 3, "disagree": 0}, "mean_difference": -1.54, "mean_absolute_difference_as_percent_of_the_mean_size": 49.5, "mean_absolute_difference_in_changes_between_members_as_percent_of_their_mean_size": 94.5}}}, {"quantity": "the adsorption energy, in eV", "methods_and_checks": ["Plane-wave PAW DFT on slabs in the DFT code, with no zero-point terms. A learned potential proposed the structures, r²SCAN+rVV10 converged them, and any other method is a single point on those. For five abstractions of H from silanes and germane by H or Br atoms in the gas, whose measured activation energies are 0.03 to 0.22 eV, r²SCAN+rVV10 and HSE06-D3(BJ) gave no barrier, and CCSD(T) on r²SCAN+rVV10's paths was 67% too low, so all missed our mark. The highest step of one atom's removal didn't predict the measured activation energies of eight whole etches of Si and SiO₂, and missed our mark. Three of those, all by halogens or their atoms, had a stage for which no path to a stable product was found, and the other five were off by 0.8 eV on average (about 80%). RPBE has no dispersion term, so can put a state that dispersion binds, as it does a large adsorbed molecule, far too high. The methods' agreement is therefore also counted without it. A value “on a cluster” is a hybrid's on the slab, corrected to the named method on a cluster that is cut from it, and so isn't independent of that hybrid's."], "members": [{"member": "Cl", "note": "Its own record lists a doubt. Earlier steps left its group in a pit, and the value includes the relief of any strain there. Its layer is crowded, and the value includes that strain or its relief.", "r²SCAN+rVV10": -0.33, "HSE06-D3(BJ)": -0.26, "rev-vdW-DF2": -0.44, "RPBE": -0.11, "ωB97M-V on a cluster": -0.24}, {"member": "Br", "note": "Its own record lists a doubt. Earlier steps left its group in a pit, and the value includes the relief of any strain there. Its layer is crowded, and the value includes that strain or its relief.", "r²SCAN+rVV10": -0.5, "HSE06-D3(BJ)": -0.44, "rev-vdW-DF2": -0.61, "RPBE": -0.26, "ωB97M-V on a cluster": -0.28}], "agreement": {"margin": 0.03, "all methods but RPBE and ωB97M-V on a cluster": {"on_each_member's_sign": {"agree": 2, "disagree": 0}, "on_each_pair's_order": {"agree": 1, "disagree": 0}}, "all methods": {"on_each_member's_sign": {"agree": 2, "disagree": 0}, "on_each_pair's_order": {"agree": 1, "disagree": 0}}, "HSE06-D3(BJ) against r²SCAN+rVV10": {"on_each_member's_sign": {"agree": 2, "disagree": 0}, "on_each_pair's_order": {"agree": 1, "disagree": 0}, "mean_difference": 0.065, "mean_absolute_difference_as_percent_of_the_mean_size": 15.7, "mean_absolute_difference_in_changes_between_members_as_percent_of_their_mean_size": 5.9}, "rev-vdW-DF2 against r²SCAN+rVV10": {"on_each_member's_sign": {"agree": 2, "disagree": 0}, "on_each_pair's_order": {"agree": 1, "disagree": 0}, "mean_difference": -0.11, "mean_absolute_difference_as_percent_of_the_mean_size": 26.5, "mean_absolute_difference_in_changes_between_members_as_percent_of_their_mean_size": 0.0}, "RPBE against r²SCAN+rVV10": {"on_each_member's_sign": {"agree": 2, "disagree": 0}, "on_each_pair's_order": {"agree": 1, "disagree": 0}, "mean_difference": 0.23, "mean_absolute_difference_as_percent_of_the_mean_size": 55.4, "mean_absolute_difference_in_changes_between_members_as_percent_of_their_mean_size": 11.8}, "ωB97M-V on a cluster against r²SCAN+rVV10": {"on_each_member's_sign": {"agree": 2, "disagree": 0}, "on_each_pair's_order": {"agree": 1, "disagree": 0}, "mean_difference": 0.155, "mean_absolute_difference_as_percent_of_the_mean_size": 37.3, "mean_absolute_difference_in_changes_between_members_as_percent_of_their_mean_size": 76.5}}}]}